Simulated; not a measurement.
{"formula": "GdMn4Al8", "space_group": "I4/mmm", "property": "magnetic ground state among collinear orders", "method": {"name": "r²SCAN", "program": "dft", "known_error": "On metals of V to Ni other than oxides and halides in our tests, it told rightly whether a magnet has a net moment or is an antiferromagnet in 82 of 96, made strong magnets' net moments 14% too large on average, and gave moments to 13 of 22 that have no magnetic order. Its competing phases and elements may have used one too. Put on one zero, their energies agreed within 0.13 meV per atom in nine of ten, but about one magnetic run in fifty ended in another state."}, "notes": ["The moments are spins alone, and a site's is that within a sphere whose radius is about 0.4 of its atom's shortest bond.", "A label such as Al1 counts that element's sites, in the structure's order.", "Moments that are too large can reverse the polarisation's sign, as they do in iron.", "In our tests r²SCAN made most magnetic metals' net moments too large, a few by over half. A weak moment can be several times too large, and even a large one may not be real."], "caution": "Some of these results are doubtful; see the notes after them.", "structure": {"cell": {"a": 8.843, "c": 5.224}, "sites": [["Gd", "2a", 0, 0, 0], ["Mn", "8f", 0.25, 0.25, 0.25], ["Al", "8i", 0.3428, 0, 0], ["Al", "8j", 0.2745, 0.5, 0]], "relaxed_in": "r²SCAN", "starting_structure": "a calculated one from the Open Quantum Materials Database"}, "values": {"magnetic_order": "ferrimagnetic", "kind_of_order_is_decided_in_this_method": false, "net_moment_μB_per_formula_unit": 3.83, "magnetisation_T": 0.22, "site_moments_μB": {"Gd": -7.23, "Mn": 2.92, "Al1": -0.05, "Al2": -0.07}, "spin_polarisation_at_fermi_level_percent": -45, "list_of_orders": [{"order": "the ground state's order (spins opposed in none of the Mn–Mn pairs at 2.60 Å, none at 4.43 Å and all of the Gd–Mn pairs at 3.39 Å)", "energy_meV_per_magnetic_atom": -31}, {"order": "spins opposed in all of the Mn–Mn pairs at 2.60 Å, all at 4.43 Å and half of the Gd–Mn pairs at 3.39 Å", "energy_meV_per_magnetic_atom": -16.1}, {"order": "spins opposed in half of the Mn–Mn pairs at 2.60 Å, half at 4.43 Å and half of the Gd–Mn pairs at 3.39 Å", "energy_meV_per_magnetic_atom": -7.0}, {"order": "parallel spins", "energy_meV_per_magnetic_atom": 0}]}, "ground_state": {"method": "r²SCAN", "program": "dft", "energy_above_hull_meV_per_atom": 0}, "notes_on_the_results": {"notes": ["By their coarse meshes of k-points, the list's energies can be several meV off.", "The polarisation is averaged over about 0.1 eV, and is negative since it favours the minority spin.", "The magnetic order is undecided, since the lowest states are too close to rank with confidence. One of them has opposed spins and no net moment, and the values are for another. Spins are parallel out to 2.61 Å, and opposed in all of the Gd–Mn pairs at 3.39 Å and in none of the Mn–Mn pairs at 4.42 Å.", "This is the lowest state found from 11 collinear starts. The list's distances and energies, per Gd or Mn atom, are from rougher runs with fewer k-points, on the structure relaxed from parallel spins. With the two compared states relaxed and with the full k-points, this state lies 33 meV per Gd or Mn atom below parallel spins. The list leaves out further states, from +27 up."]}}